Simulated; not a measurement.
{"material": "amorphous SiO₂/largely crystalline HfO₂ with an oxide layer of 75% La and 25% Dy", "family": "dipole layers between amorphous silica and largely crystalline hafnia", "design": {"dopant": "La", "codopant": "Dy", "share": 25}, "added_cations_1e14_per_cm2": {"Dy": 1.81, "La": 5.44}, "method": "Learned potentials made this structure. NEP89 quenched the two films, and PET-MAD relaxed them, and then, with every mass set to 25 u, melted the middle of the stack at 5000 K, held it at 3200 K for 4.5 ps, cooled it to 1400 K in 9 ps and then to 100 K, and relaxed it. r²SCAN in our DFT code at 500 eV (PAW, Γ point, dipole correction) then relaxed it for up to 12 steps, towards 0.12 eV/Å. Atoms tagged 0 stayed where the potentials put them, and those tagged 2 moved as one body. The undoped stacks' and crystalline oxides' values were calculated beforehand in our DFT code, with the same PAW files. A threshold shift is the vacuum step of a blank, which is the same stack with a layer of HfO₂, less this stack's. The learned potential is poor for open 4f shells, so it melted Y in place of Dy, and only the DFT relaxation tells the two apart. There Dy is trivalent, with its 4f electrons held in the core, so their levels are left out of the gap.", "check_against_measurements": "This method missed its check: for six elements, differences between mean shifts were 0.32 V off, where 0.25 was allowed and predicting no change gives 0.44. That supports a large change's direction, and not its size. The other quantities are unchecked. Measured with Dy alone, in other stacks: about −0.25 V from a 1 nm cap, of which an unknown share reached the interface (Van Elshocht et al., Journal of Vacuum Science and Technology B 27, 209, 2009).", "limits": "There is no silicon channel, gate metal or fixed charge, and the layer was put at the interface by hand. The potentials have no explicit long-range electrostatics. PET-MAD's energies favour large dipoles more than r²SCAN's do, so it probably exaggerates differences between layers. The slab's free faces can set its gap. The melt's height is fixed by an assumed volume for each oxide, which the added thickness mostly repeats.", "note": "This is one small glass. Its step scatters from glass to glass by 0.6 to 1.2 V, depending on the layer, so only the mean of many is a prediction. A state's shares are as our DFT code divides it among the atoms, and another division would give other shares.", "caution": "Some of these results are doubtful; see the notes after them.", "zero_of_the_shifts": "The blank only adds HfO₂ to HfO₂, which should shift nothing, yet its vacuum step lies 0.26 ± 0.05 V from that of the stack with no layer, for an unknown cause. So the zero of these shifts is unsure by about that much, and those from the blank were mostly more negative than the measured ones.", "threshold_shift_of_all_cells_V": {"mean": -0.62, "standard_error": 0.06, "cells": 127, "mean_from_the_stack_with_no_layer": -0.359}, "r2SCAN": {"vacuum_step_hafnia_less_silica_eV": -0.518, "slab_gap_eV": 4.038, "highest_filled_state_shares": {"O": 0.91, "Si": 0.0, "Hf": 0.02, "La": 0.04, "Dy": 0.03}, "lowest_empty_state_shares": {"O": 0.42, "Si": 0.0, "Hf": 0.56, "La": 0.02, "Dy": 0.0}, "threshold_shift_V": -1.336, "largest_force_left_eV_per_angstrom": 0.118, "dopants": {"Dy": {"effective_coordination_number": 4.21, "oxygen_bond_angstrom": 2.193, "share_of_its_oxygens_on_Si": 0.33, "share_of_its_oxygens_on_Hf": 0.44}, "La": {"effective_coordination_number": 5.64, "oxygen_bond_angstrom": 2.415, "share_of_its_oxygens_on_Si": 0.31, "share_of_its_oxygens_on_Hf": 0.69}}, "Si_O_Si_bridges": 43, "oxygens_on_one_Si": 10, "O_O_bonds": 0}, "structure_from_the_learned_potentials": {"cell_angstrom": [10.5, 10.5, 29.0], "elements": "O O O O O O O O O O Si O O Si O Si O Si Si Si O O Si O Si Si O O O O O O O O O Si Si Si Si O O O O Si Si Si Si O O O O O O Si O Si Si Si O Si Si O O O Si O O O O O O O Hf O O Hf O O O Hf Hf O Hf O Hf Hf Hf Hf O Hf O O Hf O O O Hf Hf Hf O O O O O O O O O O O O Hf Hf O Hf Hf O O O Hf O O Hf O O O O O Hf O O O O O O Hf O O Hf O O O O Hf O O O O O O La La La Dy O La O La O La O Dy O O", "tags": "00000010100110011001011100111000000101111111001101010010101110101011111111121122221111221121212211222221111222121122121111112121212212212211222211111111111111111111", "positions_angstrom": [[5.554, 1.892, 6.019], [6.562, 4.452, 5.511], [10.26, 9.547, 7.456], [0.335, 1.472, 8.575], [4.855, 10.169, 7.383], [3.696, 0.195, 5.043], [2.046, 2.953, 11.906], [0.95, 10.071, 5.129], [10.5, 7.272, 11.384], [6.982, 8.707, 7.484], [5.445, 3.518, 6.313], [5.276, 5.699, 16.74], [4.806, 9.315, 12.298], [2.313, 3.588, 5.947], [0.058, 5.784, 7.722], [4.282, 6.369, 9.274], [3.866, 6.65, 10.78], [0.138, 5.9, 6.107], [1.889, 1.726, 8.179], [6.408, 5.04, 15.772], [4.656, 7.613, 8.288], [2.959, 5.64, 8.5], [2.069, 4.026, 13.169], [8.049, 3.983, 9.563], [2.177, 0.62, 5.503], [10.296, 10.442, 8.785], [6.892, 3.73, 11.86], [2.21, 8.69, 11.716], [6.548, 1.574, 10.38], [8.821, 9.131, 5.426], [3.919, 3.954, 5.855], [5.776, 3.847, 7.903], [0.394, 7.495, 5.758], [2.238, 0.575, 7.111], [6.264, 9.827, 5.243], [6.193, 9.034, 11.428], [7.304, 8.705, 5.871], [1.077, 8.306, 10.628], [1.362, 5.965, 8.794], [1.227, 5.353, 12.625], [8.748, 0.224, 9.322], [5.789, 5.586, 9.581], [1.447, 7.532, 9.258], [3.121, 2.119, 11.03], [7.601, 5.665, 5.953], [6.919, 4.729, 8.707], [7.956, 0.773, 10.615], [7.867, 5.351, 16.493], [7.612, 5.646, 7.575], [3.198, 0.623, 11.537], [9.173, 5.46, 5.506], [8.87, 2.044, 11.28], [2.057, 3.175, 7.494], [10.387, 9.056, 5.914], [0.48, 9.72, 10.077], [5.102, 0.3, 5.899], [5.956, 2.332, 11.721], [5.566, 8.991, 8.249], [4.513, 2.939, 11.265], [3.246, 9.778, 12.416], [8.356, 3.612, 11.118], [7.103, 7.134, 5.416], [6.043, 1.526, 13.057], [1.957, 2.213, 5.08], [0.178, 5.627, 11.442], [1.336, 4.87, 5.597], [5.851, 9.276, 9.829], [0.81, 5.099, 10.053], [3.4, 4.798, 13.608], [9.319, 4.763, 11.724], [2.802, 1.909, 9.477], [6.707, 7.62, 11.992], [4.841, 6.476, 18.485], [2.838, 10.166, 17.985], [8.42, 7.986, 16.397], [1.299, 7.187, 22.425], [9.038, 2.33, 14.704], [9.996, 5.503, 18.027], [8.299, 5.821, 23.901], [10.049, 4.522, 23.53], [4.802, 1.938, 22.428], [4.802, 5.818, 23.897], [1.311, 1.109, 18.404], [8.368, 7.652, 20.324], [2.913, 9.686, 15.803], [8.458, 1.289, 18.486], [6.547, 9.771, 23.527], [6.552, 4.525, 23.528], [6.478, 7.693, 18.414], [6.552, 8.877, 20.063], [6.548, 8.298, 22.135], [1.243, 7.679, 20.251], [1.298, 1.936, 22.429], [2.882, 2.465, 18.217], [1.298, 8.627, 23.95], [8.297, 0.569, 23.904], [8.308, 6.683, 18.045], [10.081, 9.078, 20.004], [10.047, 9.772, 23.528], [3.05, 3.048, 22.144], [10.05, 3.048, 22.142], [8.296, 8.628, 23.947], [4.803, 3.378, 23.954], [9.606, 9.631, 14.547], [1.341, 2.384, 20.281], [8.283, 2.475, 20.349], [4.909, 9.969, 19.63], [4.796, 0.569, 23.9], [10.049, 8.298, 22.138], [3.049, 8.299, 22.138], [4.778, 7.543, 20.364], [8.299, 7.186, 22.423], [3.038, 3.563, 19.885], [8.056, 10.159, 19.708], [4.798, 7.187, 22.423], [3.05, 4.522, 23.53], [6.222, 3.456, 15.573], [1.3, 5.817, 23.898], [7.661, 5.105, 19.304], [6.522, 3.61, 19.936], [10.087, 10.43, 18.346], [1.811, 5.05, 19.335], [1.239, 6.633, 18.081], [4.763, 4.745, 19.445], [8.3, 3.379, 23.954], [10.023, 7.96, 18.335], [10.046, 5.769, 21.942], [2.529, 10.219, 13.808], [8.299, 1.936, 22.43], [4.783, 2.384, 20.339], [1.299, 3.376, 23.957], [3.042, 0.52, 21.943], [10.109, 2.483, 18.076], [3.049, 5.771, 21.944], [10.045, 0.52, 21.944], [3.055, 9.014, 19.781], [4.799, 8.626, 23.951], [6.546, 0.52, 21.944], [9.906, 9.367, 16.517], [6.751, 2.457, 18.329], [1.296, 0.568, 23.902], [6.551, 5.77, 21.94], [6.552, 3.049, 22.14], [3.048, 9.774, 23.528], [7.531, 10.051, 11.623], [1.656, 5.518, 16.514], [1.378, 10.184, 19.986], [4.607, 0.264, 15.894], [10.083, 6.187, 14.56], [7.952, 0.472, 16.767], [4.827, 1.146, 17.932], [10.038, 4.216, 15.904], [5.226, 5.73, 12.384], [1.841, 6.658, 14.762], [3.146, 7.538, 18.313], [0.281, 1.091, 13.992], [6.501, 5.868, 14.355], [8.362, 7.47, 14.127], [1.126, 8.249, 16.335], [10.052, 4.144, 19.897], [1.236, 3.311, 14.334], [7.003, 1.58, 15.031], [3.466, 8.004, 15.016], [1.059, 0.508, 16.208]]}, "structure_after_r2SCAN": {"cell_angstrom": [10.5, 10.5, 29.0], "elements": "O O O O O O O O O O Si O O Si O Si O Si Si Si O O Si O Si Si O O O O O O O O O Si Si Si Si O O O O Si Si Si Si O O O O O O Si O Si Si Si O Si Si O O O Si O O O O O O O Hf O O Hf O O O Hf Hf O Hf O Hf Hf Hf Hf O Hf O O Hf O O O Hf Hf Hf O O O O O O O O O O O O Hf Hf O Hf Hf O O O Hf O O Hf O O O O O Hf O O O O O O Hf O O Hf O O O O Hf O O O O O O La La La Dy O La O La O La O Dy O O", "tags": "00000010100110011001011100111000000101111111001101010010101110101011111111121122221111221121212211222221111222121122121111112121212212212211222211111111111111111111", "positions_angstrom": [[5.554, 1.892, 6.019], [6.562, 4.452, 5.511], [10.26, 9.547, 7.456], [0.335, 1.472, 8.575], [4.855, 10.169, 7.383], [3.696, 0.195, 5.043], [2.108, 2.79, 11.91], [0.95, 10.071, 5.129], [10.574, 7.231, 11.385], [6.982, 8.707, 7.484], [5.445, 3.518, 6.313], [5.299, 5.648, 16.527], [4.886, 9.2, 12.288], [2.313, 3.588, 5.947], [0.058, 5.784, 7.722], [4.272, 6.353, 9.246], [3.817, 6.609, 10.74], [0.138, 5.9, 6.107], [1.889, 1.726, 8.179], [6.47, 5.026, 15.588], [4.656, 7.613, 8.288], [2.966, 5.64, 8.436], [2.169, 3.929, 13.123], [8.065, 3.995, 9.549], [2.177, 0.62, 5.503], [10.296, 10.442, 8.785], [6.946, 3.693, 11.845], [2.263, 8.692, 11.66], [6.585, 1.584, 10.306], [8.821, 9.131, 5.426], [3.919, 3.954, 5.855], [5.776, 3.847, 7.903], [0.394, 7.495, 5.758], [2.238, 0.575, 7.111], [6.264, 9.827, 5.243], [6.253, 9.007, 11.374], [7.304, 8.705, 5.871], [1.111, 8.293, 10.604], [1.38, 5.962, 8.765], [1.347, 5.254, 12.538], [8.743, 0.206, 9.273], [5.786, 5.586, 9.569], [1.454, 7.53, 9.222], [3.216, 2.057, 10.984], [7.601, 5.665, 5.953], [6.919, 4.729, 8.707], [7.972, 0.768, 10.568], [7.903, 5.322, 16.348], [7.612, 5.646, 7.575], [3.442, 0.54, 11.383], [9.173, 5.46, 5.506], [8.913, 2.022, 11.218], [2.057, 3.175, 7.494], [10.387, 9.056, 5.914], [0.474, 9.705, 10.077], [5.102, 0.3, 5.899], [5.986, 2.323, 11.654], [5.566, 8.991, 8.249], [4.56, 2.961, 11.189], [3.348, 9.745, 12.343], [8.401, 3.593, 11.092], [7.103, 7.134, 5.416], [6.034, 1.458, 12.949], [1.957, 2.213, 5.08], [0.25, 5.583, 11.422], [1.336, 4.87, 5.597], [5.852, 9.318, 9.808], [0.85, 5.075, 10.013], [3.505, 4.694, 13.534], [9.387, 4.723, 11.695], [2.831, 1.898, 9.443], [6.81, 7.576, 11.824], [4.883, 6.446, 18.259], [2.876, 10.145, 17.792], [8.499, 7.962, 16.198], [1.358, 7.155, 22.184], [9.08, 2.328, 14.485], [10.064, 5.51, 17.824], [8.358, 5.789, 23.659], [10.108, 4.49, 23.288], [4.861, 1.906, 22.186], [4.861, 5.786, 23.656], [1.372, 1.095, 18.206], [8.424, 7.617, 20.08], [2.966, 9.635, 15.631], [8.524, 1.259, 18.258], [6.606, 9.739, 23.286], [6.611, 4.493, 23.286], [6.524, 7.643, 18.18], [6.6, 8.831, 19.829], [6.607, 8.266, 21.894], [1.309, 7.645, 20.018], [1.357, 1.904, 22.188], [2.943, 2.449, 17.994], [1.357, 8.595, 23.709], [8.356, 0.537, 23.663], [8.38, 6.684, 17.86], [10.145, 9.063, 19.796], [10.106, 9.74, 23.286], [3.109, 3.016, 21.902], [10.108, 3.016, 21.9], [8.355, 8.596, 23.706], [4.862, 3.346, 23.713], [9.715, 9.576, 14.339], [1.404, 2.353, 20.05], [8.345, 2.421, 20.108], [4.963, 9.928, 19.41], [4.855, 0.537, 23.658], [10.108, 8.266, 21.896], [3.108, 8.267, 21.896], [4.835, 7.5, 20.132], [8.358, 7.154, 22.181], [3.11, 3.543, 19.658], [8.089, 10.12, 19.461], [4.857, 7.155, 22.182], [3.109, 4.49, 23.288], [6.28, 3.452, 15.337], [1.359, 5.785, 23.657], [7.751, 5.057, 19.108], [6.592, 3.571, 19.694], [10.157, 10.425, 18.177], [1.892, 5.026, 19.104], [1.302, 6.626, 17.86], [4.836, 4.71, 19.219], [8.359, 3.347, 23.713], [10.094, 7.97, 18.118], [10.106, 5.737, 21.701], [2.606, 10.292, 13.677], [8.358, 1.904, 22.188], [4.848, 2.352, 20.098], [1.358, 3.344, 23.716], [3.101, 0.488, 21.702], [10.164, 2.466, 17.838], [3.108, 5.739, 21.702], [10.104, 0.488, 21.703], [3.108, 8.985, 19.571], [4.858, 8.594, 23.71], [6.605, 0.488, 21.702], [9.969, 9.356, 16.333], [6.82, 2.435, 18.067], [1.355, 0.536, 23.66], [6.61, 5.738, 21.699], [6.611, 3.017, 21.899], [3.107, 9.742, 23.287], [7.566, 10.048, 11.581], [1.72, 5.497, 16.306], [1.439, 10.153, 19.802], [4.678, 0.157, 15.74], [10.142, 6.16, 14.353], [8.098, 0.416, 16.527], [4.872, 1.124, 17.73], [10.06, 4.208, 15.72], [5.259, 5.713, 12.304], [1.88, 6.631, 14.565], [3.213, 7.527, 18.073], [0.34, 1.074, 13.824], [6.588, 5.889, 14.196], [8.447, 7.485, 13.918], [1.205, 8.209, 16.142], [10.118, 4.104, 19.664], [1.303, 3.262, 14.283], [7.087, 1.58, 14.864], [3.507, 8.002, 14.741], [1.091, 0.461, 16.027]]}, "notes_on_the_results": {"known_limit": "Where our DFT code holds a lanthanide's 4f shell in the core, it uses pslibrary's PAW files with an added f projector. That projector was set by agreement with VASP, so a repeat in VASP isn't wholly independent. "}, "run_times": ["melt and quench of 2 cells with the learned potential PET-MAD, 64 runs (164 atoms): 2,838 to 6,521 s each on 4 vCPUs (AMD EPYC, Intel Xeon).", "r²SCAN relaxation in our DFT code, 127 runs (164 atoms): 148 to 838 s each on 16 vCPUs (AMD EPYC, Intel Xeon).", "HSE06 single point in our DFT code, 4 runs (164 atoms): 502 to 893 s each on 16 vCPUs (AMD EPYC, Intel Xeon)."]}